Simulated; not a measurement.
{"material": "amorphous Ge₁₆Se₅₇S₂₇", "family": "infrared chalcogenide glasses", "design": {"base": "Se", "second": "S", "second_percent": 27, "third": "Ge", "third_percent": 16, "fourth": null, "fourth_percent": 0}, "nominal_atomic_percent": {"Ge": 16.0, "S": 27.0, "Se": 57.0}, "method": "One cell of this glass, which learned potentials quenched from the melt and DFT then relaxed. One cell's values scatter about the glass's. The melts were cooled under a load, which was chosen to bring six trial glasses near their measured densities. So fast a quench leaves more disorder than a real glass has, and the composition may really crystallise or unmix. VASP then calculated the cells in r²SCAN+rVV10 at one k-point, without spin. A cell counts as relaxed if no force is over 0.15 eV/Å. A learned potential proposes how the ions follow a strain or a field, and directions in which it slides are pinned. That can leave one cell's modulus a fifth too high. The moduli are Voigt's averages, an upper bound. Neighbours are counted within 0.4 Å of the sum of their covalent radii but not across four-membered rings, and their means are over the atoms. The mean bond length averages each kind of bond's median. The formation energy is from the elements' crystals and molecules, whose runs had their own cutoff and k-meshes, with no correction. The electrons' responses are plain r²SCAN's. The spectrum is of independent electrons on a finer mesh, with the empty bands raised by HSE06's shift. Tauc's line is fitted where α is 100,000 to 400,000 per cm. The index is at 1550 nm, from that spectrum alone. The index leaves out the defects' absorption, below the Tauc gap or under 0.25 eV in r²SCAN. A nearly gapless cell's index can be a fifth from the others'.", "check_against_measurements": {"summary": "Against measurements on chalcogenide films and glasses, this method's mean error, and its root-mean-square error in a change, were: density 3% low and 4% (32 cases, and 1 with no value); Young's modulus 14% low and 20% (32 cases); index 7% high and 11% (18 cases); dielectric constant κ 4% high and 24% (8 cases, and 2 with no value); Tauc gap 22% low and 29% (27 cases). Over amorphous materials of all sorts, they were 1% high and 2% for 50 bond lengths, and 1% high and 13% for 53 coordination numbers. Between like materials the Tauc gap did no better than predicting no change. There were too few cases to judge dielectric constant κ. No formation energy or thermal conductivity was compared.", "properties": {"density": {"bar": "met", "least_change_taken_as_resolved": "10%"}, "Young's modulus": {"bar": "missed, with an error in a change of 20%, against a bar of 13% and 44% for predicting no change", "least_change_taken_as_resolved": "22%"}, "refractive index": {"bar": "missed, with an error in a change of 11%, against a bar of 3.5% and 22% for predicting no change", "least_change_taken_as_resolved": "13%"}, "mean bond length": {"bar": "missed, with an error in a change of 2.7% among films, against a bar of 2% and 22% for predicting no change", "least_change_taken_as_resolved": "4%"}, "mean coordination number": {"bar": "missed, with an error in a change of 13% (15% among films), against a bar of 10% and 69% for predicting no change", "least_change_taken_as_resolved": "17%"}}, "failed": {"Tauc gap, between like materials": "an error in a change of 29%, against a bar of 9% and 24% for predicting no change"}}, "atoms_in_the_cell": {"Ge": 16, "S": 27, "Se": 57}, "density_g_per_cm3": 3.673, "youngs_modulus_gpa": 12.714, "mean_coordination": 2.32, "mean_bond_length_angstrom": 2.303, "formation_energy_ev_per_atom": -0.073, "static_dielectric_constant": 7.226, "refractive_index": 2.382, "tauc_gap_ev": 1.846, "bulk_modulus_gpa": 10.988, "shear_modulus_gpa": 4.863, "electronic_dielectric_constant": 5.765, "hse06_gap_between_levels_at_gamma_ev": 2.198, "failures": [], "structure_from_the_learned_potential": {"cubic_cell_side_angstrom": 14.218, "positions_angstrom": {"Ge": [[12.962, 5.885, 3.664], [11.013, 1.986, 0.16], [13.186, 10.046, 13.357], [9.288, 9.691, 3.433], [11.067, 3.982, 11.78], [12.836, 6.93, 11.952], [0.918, 13.9, 2.408], [12.574, 9.223, 4.672], [10.073, 11.166, 14.195], [14.009, 9.641, 9.899], [6.041, 1.406, 12.941], [8.112, 13.045, 8.917], [0.581, 0.823, 5.043], [7.743, 11.196, 6.143], [7.911, 7.842, 6.08], [4.558, 4.24, 14.001]], "S": [[12.68, 7.937, 2.852], [8.087, 6.012, 7.329], [10.214, 5.485, 10.426], [1.889, 2.536, 8.543], [4.472, 2.854, 12.241], [13.472, 13.629, 3.897], [11.007, 10.771, 4.342], [13.654, 7.908, 13.763], [4.748, 3.837, 7.845], [13.284, 10.922, 1.177], [2.314, 6.188, 12.133], [4.921, 1.271, 4.806], [6.526, 11.441, 9.173], [1.944, 1.415, 3.381], [11.156, 10.263, 12.47], [6.423, 5.463, 13.786], [1.569, 9.747, 8.519], [9.754, 3.632, 13.565], [8.775, 13.043, 6.771], [8.872, 9.543, 7.123], [3.922, 2.193, 8.719], [7.548, 11.022, 3.933], [9.866, 12.642, 10.28], [13.844, 7.412, 10.019], [13.164, 6.024, 5.915], [2.408, 8.215, 12.188], [5.007, 13.477, 4.336]], "Se": [[4.434, 5.525, 9.229], [9.24, 9.274, 1.117], [7.154, 0.991, 9.41], [11.937, 7.759, 6.482], [1.6, 0.54, 11.438], [13.239, 4.666, 12.427], [11.284, 4.587, 2.617], [2.441, 12.095, 2.174], [2.527, 5.434, 14.214], [5.595, 5.734, 5.243], [1.926, 1.301, 13.615], [14.16, 0.401, 0.367], [4.42, 13.369, 2.189], [2.361, 11.707, 9.118], [10.49, 7.274, 11.73], [2.163, 5.002, 4.907], [12.039, 10.283, 8.672], [0.833, 13.296, 8.348], [6.874, 1.893, 5.616], [11.67, 12.514, 1.145], [7.452, 8.563, 12.204], [10.062, 5.12, 6.823], [7.975, 1.612, 11.518], [0.319, 10.498, 4.983], [9.913, 1.068, 3.555], [9.549, 0.434, 1.3], [6.705, 1.921, 0.962], [5.547, 10.029, 12.235], [8.488, 12.444, 13.018], [8.957, 7.419, 4.013], [12.672, 2.806, 1.68], [5.573, 7.999, 6.091], [5.406, 8.379, 0.848], [0.417, 11.01, 11.764], [11.111, 1.915, 10.635], [11.701, 12.562, 9.053], [2.048, 8.488, 2.491], [4.306, 9.327, 2.584], [4.052, 5.706, 3.564], [5.599, 11.368, 7.168], [12.817, 2.034, 7.773], [11.98, 0.786, 12.521], [2.101, 13.89, 6.422], [4.034, 8.972, 10.864], [6.589, 12.454, 0.287], [1.681, 8.594, 4.781], [0.736, 4.693, 3.079], [6.584, 6.331, 1.566], [7.362, 7.581, 10.114], [1.117, 2.732, 10.559], [13.712, 2.795, 5.743], [6.407, 5.442, 10.496], [5.132, 13.377, 12.949], [8.371, 2.768, 4.005], [9.306, 3.137, 7.961], [4.697, 2.883, 1.698], [10.635, 1.473, 7.054]]}}, "structure_relaxed_by_dft": {"cubic_cell_side_angstrom": 14.345, "positions_angstrom": {"Ge": [[13.1, 5.836, 3.691], [11.137, 2.092, 0.087], [13.194, 10.179, 13.447], [9.324, 9.727, 3.441], [11.222, 4.086, 11.801], [12.959, 7.059, 11.991], [1.032, 13.961, 2.394], [12.603, 9.136, 4.653], [10.112, 11.272, 14.309], [14.192, 9.826, 10.068], [6.08, 1.385, 13.102], [8.273, 13.126, 9.002], [0.594, 0.753, 5.033], [7.834, 11.169, 6.242], [7.98, 7.752, 6.067], [4.61, 4.311, 14.14]], "S": [[12.729, 7.87, 2.828], [8.186, 5.844, 7.19], [10.377, 5.571, 10.396], [1.651, 2.61, 8.676], [4.519, 2.849, 12.412], [13.703, 13.615, 3.871], [11.083, 10.751, 4.359], [13.624, 8.034, 13.874], [4.072, 4.743, 7.94], [13.265, 11.012, 1.176], [2.231, 6.434, 12.534], [5.037, 1.261, 4.962], [6.799, 11.415, 9.303], [2.029, 1.346, 3.426], [11.173, 10.404, 12.538], [6.337, 5.684, 13.782], [1.645, 10.002, 8.706], [9.915, 3.767, 13.616], [8.935, 13.023, 6.859], [8.955, 9.445, 7.139], [3.684, 2.785, 8.352], [7.604, 11.071, 4.013], [10.075, 12.908, 10.37], [14.187, 7.585, 10.192], [13.289, 6.039, 5.939], [2.469, 8.443, 12.774], [5.115, 13.627, 4.418]], "Se": [[4.189, 5.798, 9.878], [9.374, 9.343, 1.112], [7.175, 0.892, 9.505], [11.887, 7.68, 6.436], [1.872, 0.422, 11.628], [13.402, 4.789, 12.442], [11.38, 4.564, 2.652], [2.658, 12.224, 2.166], [2.533, 5.42, 0.129], [5.635, 5.637, 5.042], [2.014, 1.284, 13.792], [0.009, 0.362, 0.381], [4.555, 13.609, 2.246], [2.419, 11.949, 9.355], [10.625, 7.41, 11.629], [2.131, 4.808, 4.966], [12.17, 10.331, 8.858], [0.914, 13.52, 8.518], [7.044, 1.857, 5.651], [11.704, 12.64, 1.109], [7.605, 8.594, 12.199], [10.242, 5.044, 6.796], [7.987, 1.556, 11.616], [0.285, 10.298, 5.08], [9.948, 1.067, 3.435], [9.608, 0.529, 1.158], [6.833, 2.009, 0.957], [5.809, 10.168, 12.323], [8.479, 12.47, 13.11], [8.905, 7.443, 3.918], [12.748, 2.764, 1.717], [5.625, 7.758, 6.218], [5.668, 8.689, 0.992], [0.331, 11.237, 11.931], [11.223, 1.987, 10.717], [11.843, 12.645, 9.079], [2.107, 8.702, 2.321], [4.379, 9.428, 2.719], [3.863, 5.87, 3.616], [5.742, 11.386, 7.363], [12.94, 1.83, 7.756], [12.21, 0.945, 12.605], [2.105, 14.052, 6.52], [3.997, 9.179, 11.311], [6.691, 12.652, 0.401], [1.617, 8.437, 4.583], [0.706, 4.548, 3.135], [6.576, 6.498, 1.462], [7.399, 7.676, 10.073], [1.184, 2.602, 10.791], [13.77, 2.683, 5.727], [6.439, 5.552, 10.459], [5.155, 13.486, 13.204], [8.471, 2.796, 4.021], [9.554, 3.121, 8.069], [4.839, 2.999, 1.74], [10.712, 1.378, 7.085]]}}, "run_times": ["melt and quench on a learned NEP in LAMMPS, and an anneal on PET-MAD-S 1.6, 6 runs (100 atoms): 920 to 1,473 s each on 4 vCPUs (AMD EPYC, Intel Xeon).", "r²SCAN+rVV10 relaxation in VASP, 6 runs (100 atoms): 378 to 858 s each on 16 vCPUs (AMD EPYC, Intel Xeon).", "r²SCAN response to a field in VASP, 4 runs (100 atoms): 1,060 to 3,981 s each on 16 vCPUs (AMD EPYC, Intel Xeon).", "r²SCAN+rVV10 force constants in VASP, 4 runs (100 atoms): 599 to 1,045 s each on 16 vCPUs (AMD EPYC, Intel Xeon).", "r²SCAN+rVV10 elastic constants in VASP, 6 runs (100 atoms): 863 to 1,765 s each on 16 vCPUs (AMD EPYC, Intel Xeon).", "HSE06 levels in VASP, 4 runs (100 atoms): 196 to 290 s each on 16 vCPUs (AMD EPYC).", "r²SCAN optical spectrum in VASP, 4 runs (100 atoms): 546 to 832 s each on 16 vCPUs (AMD EPYC, Intel Xeon)."]}